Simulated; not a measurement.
{"formula": "Mn2FeAlO6", "space_group": "P1", "property": "band gap", "method": {"name": "HSE06, without phonons or spin–orbit coupling", "program": "our DFT code", "known_error": "In our tests on 44 magnetic insulators of 3d metals, HSE06 missed the measured gap, mostly an edge of absorption, by 0.7 eV on average, and was usually too wide."}, "notes": ["The least direct gap is taken within one spin.", "HSE06's band edges were sought on its k-mesh, at points where the ground state's bands lie at or near their edges, and where its own levels pointed to a narrower gap. So a place that symmetry doesn't fix is usually taken from those bands, and is only rough.", "HSE06 can hold up moments and open a false gap in a compound that is really a metal, as many with one d electron or a mixed valence are.", "Coordinates of k are in the reciprocal axes of the conventional cell.", "The remaining notes are on the crystal's structure and ground state.", "r²SCAN+U can choose the wrong magnetic order, or give one to a crystal that really has none."], "structure": {"cell": {"a": 4.959, "b": 5.019, "c": 5.295, "alpha": 64.91, "beta": 62.47, "gamma": 60.37}, "sites": [["Mn", "1a", 0, 0, 0], ["Mn", "1a", 0.5028, 0.5009, 0.4863], ["Fe", "1a", 0.7117, 0.7158, 0.8729], ["Al", "1a", 0.1971, 0.2043, 0.3928], ["O", "1a", 0.1113, 0.4195, 0.6695], ["O", "1a", 0.2864, 0.9336, 0.1867], ["O", "1a", 0.401, 0.8108, 0.6867], ["O", "1a", 0.5812, 0.29, 0.2014], ["O", "1a", 0.8166, 0.0947, 0.6999], ["O", "1a", 0.9038, 0.5673, 0.2156]], "relaxed_in": "r²SCAN+U (U = 1.7 eV on Mn and 2.5 eV on Fe)", "starting_structure": "a calculated one from the Alexandria database"}, "values": {"band_gap_eV": 1.77, "gap_type": "indirect", "valence_top_at": "near k = (−0.27, 0.31, 0.27)", "conduction_bottom_at": "near k = (0.63, 0.28, 0.34)", "least_direct_gap_eV": 1.8, "least_direct_gap_at": "near k = (0.64, 0.3, 0.33)", "sizes_of_the_largest_moments_within_atomic_spheres_μB": {"Fe": 3.95, "Mn": 3.37, "O": 0.13}}, "ground_state": {"method": "r²SCAN+U", "program": "our DFT code", "energy_above_hull_meV_per_atom": 50, "band_gap_eV": 0.43, "magnetic_order": "ferrimagnetic"}, "repeats": [{"of": "a hybrid functional", "report": ["VASP repeated HSE06 on the ground state's structure, at the same band edges, and found a gap of 1.79 eV. It ran on a coarse k-mesh. Its gap is corrected by the change in our DFT code's from that mesh to a finer one, which is under 0.01 eV and is included in that figure.", "Moments in HSE06: Mn1 3.37 (3.40 before), Mn2 3.31 (3.31 before), Fe 3.95 (3.90 before) μB, with a net moment of 3.00 μB per formula unit."], "run_times": {"this_calculation": ["Our DFT code, HSE06 single point with band energies (10 atoms, 3×3×3 k-mesh, bands at 3 k-points, spin-polarised): 19 s on 16 vCPUs (AMD EPYC)."]}}], "notes_on_the_results": {"notes": ["At their nearest, the two edges' k-points lie 0.21 Å⁻¹ apart.", "Both edges belong to the majority spin."]}, "run_times": {"this_property": ["Our DFT code, HSE06 single point with band energies (10 atoms, 80 k-points, bands at 7 k-points, spin-polarised): 36 s on 16 vCPUs (AMD EPYC)."]}}